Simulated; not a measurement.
{"formula": "Y3TaO7", "space_group": "C222_1", "property": "lattice thermal conductivity", "of": {"temperature_K": 300}, "method": {"name": "the phonons' Boltzmann equation with three-phonon, four-phonon and isotope scattering, and wave-like tunnelling between branches, on forces from r²SCAN", "program": "The DFT code, phono3py 4.13 and FourPhonon 1.3, with our own scripts for the force constants", "known_error": "In our test of r²SCAN near 300 K on 7 crystals with such strongly damped phonons, it was typically a factor of 1.4 from the measured value, and mostly too low."}, "notes": ["The conductivity is a mean over directions, for the perfect lattice as it is at 0 K, whether or not that survives to this temperature.", "The force constants were fitted to the forces in 70 randomly displaced supercells, with Born charges found by perturbation theory with r²SCAN.", "The strongest bonds set the cubic forces' share, which says little of a loosely held atom.", "The carriers' medians are weighted by the heat that each mode carries, and that of the free path needn't be the product of the other two. These medians follow whichever modes still carry the heat, so more scattering can raise them.", "Branches are counted from the lowest at each wavevector.", "The phonons' mesh has 250 wavevectors, and a listed mode's share of the heat is that of all its equivalent wavevectors together. The modes nearest Γ also stand for the longer waves that the mesh misses, so their shares, and those of the lowest frequencies, depend on the mesh. The four-phonon rates are sampled at random, so the lifetime and share of a mode that is scattered mostly that way can be far off.", "Tunnelling between branches is in the conductivity, and is left out of the shares of the heat and of the medians. Tunnelling isn't calculated again for any figure in grains, with one isotope or without four-phonon scattering.", "The grains' walls are taken to scatter every phonon.", "Wavevectors q are in the reciprocal axes of the conventional cell.", "The values leave out spin–orbit coupling.", "The remaining notes are on the crystal's structure and ground state.", "In a wide-gap oxide of Ti, V, Nb, Ta, Mo or W, the gap in r²SCAN is typically 0 to 15% below the measured edge of absorption, by our tests."], "caution": "Some of these results are doubtful; see the notes after them.", "structure": {"cell": {"a": 7.506, "b": 10.491, "c": 7.431}, "sites": [["Y", "4a", -0.0327, 0, 0], ["Y", "8c", 0.2328, 0.2675, 0.2579], ["Ta", "4a", 0.4982, 0, 0], ["O", "4b", 0, 0.1396, 0.25], ["O", "4b", 0, 0.4331, 0.25], ["O", "4b", 0, 0.8711, 0.25], ["O", "8c", 0.1803, 0.3717, 0.5423], ["O", "8c", 0.2046, 0.3772, 0.9755]], "relaxed_in": "r²SCAN", "starting_structure": "a measured one from the Crystallography Open Database"}, "values": {"conductivity_W_per_m_K": 2.6, "conductivity_by_axis_W_per_m_K": {"a": 2.2, "b": 2.2, "c": 3.3}, "isotopically_pure_conductivity_W_per_m_K": 2.6, "conductivity_in_100_nm_grains_W_per_m_K": 2.0, "lattice_thermal_diffusivity_mm2_per_s": 1.0, "isochoric_heat_capacity_MJ_per_m3_K": 2.46, "heat_carriers": {"median_free_path_nm": 21, "median_speed_km_per_s": 3.0, "median_lifetime_ps": 6.0, "percent_of_heat_capacity_that_carries_half_the_heat": 0.35}, "frequency_below_which_heat_is_carried_cm-1": {"50%": 60, "90%": 210}, "percent_of_heat_by_frequency_cm-1": {"0 to 50": 45, "50 to 100": 30, "100 to 150": 8, "150 to 200": 6, "200 to 250": 3, "250 to 300": 1, "300 to 350": 1, "350 to 400": 1, "over 400": 4}, "percent_of_heat_by_branch": {"1": 20, "2": 33, "3": 19, "4": 2, "5": 2, "6": 2, "7 to 66": 23}, "modes_that_carry_the_most_heat": [{"branch": 3, "at": "q = (0, 0, 1/5)", "equivalent_wavevectors": 2, "frequency_cm-1": 63, "speed_km_per_s": 6.7, "lifetime_ps": 11, "percent_of_heat": 6.3}, {"branch": 1, "at": "q = (0, 0, 1/5)", "equivalent_wavevectors": 2, "frequency_cm-1": 33, "speed_km_per_s": 3.6, "lifetime_ps": 38, "percent_of_heat": 6.2}, {"branch": 2, "at": "q = (1/5, 0, 0)", "equivalent_wavevectors": 2, "frequency_cm-1": 34, "speed_km_per_s": 3.4, "lifetime_ps": 41, "percent_of_heat": 6.0}, {"branch": 2, "at": "q = (0, 1/5, 1/5)", "equivalent_wavevectors": 4, "frequency_cm-1": 42, "speed_km_per_s": 3.4, "lifetime_ps": 22, "percent_of_heat": 5.0}, {"branch": 2, "at": "q = (0, 0, 1/5)", "equivalent_wavevectors": 2, "frequency_cm-1": 36, "speed_km_per_s": 3.9, "lifetime_ps": 20, "percent_of_heat": 3.8}, {"branch": 3, "at": "q = (0, 1/5, 0)", "equivalent_wavevectors": 2, "frequency_cm-1": 43, "speed_km_per_s": 6.6, "lifetime_ps": 11, "percent_of_heat": 3.6}, {"branch": 2, "at": "q = (1/5, 1/5, 0)", "equivalent_wavevectors": 4, "frequency_cm-1": 40, "speed_km_per_s": 3.1, "lifetime_ps": 18, "percent_of_heat": 3.4}, {"branch": 3, "at": "q = (0, 1/5, 1/5)", "equivalent_wavevectors": 4, "frequency_cm-1": 76, "speed_km_per_s": 6.5, "lifetime_ps": 3.7, "percent_of_heat": 3.1}], "heat_capacity_weighted_anharmonic_linewidth_percent_of_frequency": 4.2, "cubic_forces_at_classical_thermal_displacements_percent_of_harmonic": 14, "four_phonon_percent_of_heat_carrying_phonons_scattering": 18, "tunnelling_percent_of_conductivity": 26}, "ground_state": {"method": "r²SCAN", "program": "dft", "energy_above_hull_meV_per_atom": 0, "magnetic_order": "none"}, "notes_on_the_results": {"notes": ["The conductivity would be 24% higher without four-phonon scattering, and unchanged in the relaxation-time approximation.", "Our own correction for the longest sound waves, which phono3py's mesh samples poorly, gives 15% of the conductivity.", "At 300 K its phonons are strongly damped. Heat then also shifts their frequencies, which is left out, and can change the value by a third or more.", "A separate calculation of its harmonic spectrum, by frozen waves, found no imaginary mode at its own wavevectors."]}, "run_times": {"this_property": ["Drawing of randomly displaced supercells: 2 s on 4 vCPUs (AMD EPYC).", "r²SCAN single point, 64 runs: from 9 s (66 atoms, 2×2×2 k-mesh) to 66 s (110 atoms, 2×2×2 k-mesh) on 16 vCPUs, summing to 26 min.", "r²SCAN single point, 10 runs (66 atoms, 4 k-points): 15 to 31 s each on 4 vCPUs (AMD EPYC), summing to 4.3 min.", "r²SCAN DFPT permittivity and Born charges with their ground state (22 atoms, 36 k-points, 144-point k-mesh for the field's response in a reduced basis): 69 s on 16 vCPUs (AMD EPYC).", "phono3py and FourPhonon, phonon Boltzmann transport with three-phonon scattering and randomly sampled four-phonon processes, after a fit of force constants to given forces (22 atoms, 250 three-phonon q-points): 6.5 min on 16 vCPUs (AMD EPYC).", "Together these used 9.3 vCPU-hours."]}}